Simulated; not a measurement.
{"material": "amorphous Nb₇₁Ga₁₉Ta₁₀ oxide", "family": "optical oxide films and glasses", "design": {"base": "Nb", "second": "Ta", "second_percent": 10, "third": "Ga", "third_percent": 19, "fourth": null, "fourth_percent": 0}, "nominal_atomic_percent": {"Ga": 5.74, "Nb": 21.45, "O": 69.79, "Ta": 3.02}, "method": "One cell of this glass, which learned potentials quenched from the melt and DFT then relaxed. One cell's values scatter about the glass's. Springs kept the hot anions from pairing. So fast a quench leaves more disorder than a real glass has, and the composition may really crystallise or unmix. VASP then calculated the cells in r²SCAN+rVV10 at one k-point, without spin. A cell counts as relaxed if no force is over 0.15 eV/Å. A learned potential proposes how the ions follow a strain or a field, and directions in which it slides are pinned. That can leave one cell's modulus a fifth too high. The moduli are Voigt's averages, an upper bound. Neighbours are counted within 1.32 times the cation's usual distance to its three nearest anions, and their means are over the cations. The mean bond length averages each kind of bond's median. The formation energy is from the elements' crystals and molecules, whose runs had their own cutoff and k-meshes, with no correction. The electrons' responses are plain r²SCAN's. The spectrum is of independent electrons on a finer mesh, with the empty bands raised by HSE06's shift. Tauc's line is fitted where α is 30,000 to 200,000 per cm, and no gap is given where it ends well below the cells' lowest transitions. The index is at 633 nm, from ε∞ in a finite field, with that spectrum's dispersion.", "check_against_measurements": {"summary": "Against measurements on dense films and bulk glasses of oxides and oxynitrides, this method's mean error, and its root-mean-square error in a change, were: density 1% low and 5% (45 cases); Young's modulus 18% low and 21% (29 cases); index 1% high and 3% (34 cases); dielectric constant κ 3% low and 37% (76 cases); Tauc gap 13% low and 23% (31 cases, and 1 with no value). Over amorphous materials of all sorts, they were 1% high and 2% for 50 bond lengths, and 1% high and 13% for 53 coordination numbers. No formation energy or thermal conductivity was compared.", "properties": {"density": {"bar": "met", "least_change_taken_as_resolved": "12%"}, "Young's modulus": {"bar": "missed, with an error in a change of 21% (23% among films), against a bar of 11% and 64% for predicting no change", "least_change_taken_as_resolved": "26%"}, "refractive index": {"bar": "missed, with an error in a change of 4.1% among films, against a bar of 3.5% and 19% for predicting no change", "least_change_taken_as_resolved": "7%"}, "dielectric constant κ": {"bar": "missed, with an error in a change of 37% (45% among films), against a bar of 15% and 90% for predicting no change", "least_change_taken_as_resolved": "57%"}, "Tauc gap": {"bar": "missed, with an error in a change of 23%, against a bar of 9% and 39% for predicting no change", "least_change_taken_as_resolved": "26%"}, "mean bond length": {"bar": "missed, with an error in a change of 2.7% among films, against a bar of 2% and 22% for predicting no change", "least_change_taken_as_resolved": "4%"}, "mean coordination number": {"bar": "missed, with an error in a change of 13% (15% among films), against a bar of 10% and 69% for predicting no change", "least_change_taken_as_resolved": "17%"}}}, "atoms_in_the_cell": {"Ga": 6, "Nb": 21, "O": 69, "Ta": 3}, "density_g_per_cm3": 4.85, "youngs_modulus_gpa": 81.068, "mean_coordination": 5.333, "mean_bond_length_angstrom": 1.94, "formation_energy_ev_per_atom": -2.726, "static_dielectric_constant": 20.714, "refractive_index": 2.132, "tauc_gap_ev": 4.243, "bulk_modulus_gpa": 59.684, "shear_modulus_gpa": 31.826, "electronic_dielectric_constant": 4.323, "hse06_gap_between_levels_at_gamma_ev": 4.202, "failures": [], "structure_from_the_learned_potential": {"cubic_cell_side_angstrom": 11.165, "positions_angstrom": {"Ga": [[8.999, 3.782, 9.705], [0.652, 6.915, 7.789], [9.821, 10.208, 10.658], [0.099, 3.373, 0.264], [0.733, 1.766, 3.178], [5.52, 9.368, 1.18]], "Nb": [[10.213, 4.371, 6.163], [4.984, 7.56, 9.611], [3.746, 2.036, 4.257], [5.94, 4.668, 4.146], [9.746, 0.257, 5.719], [8.937, 7.925, 5.985], [2.674, 10.147, 3.125], [9.365, 4.068, 2.599], [5.299, 5.759, 0.991], [6.245, 2.088, 2.076], [3.054, 1.745, 0.443], [1.762, 6.442, 0.056], [7.861, 7.037, 2.737], [4.209, 1.18, 7.55], [0.053, 7.62, 3.05], [4.472, 4.514, 9.198], [8.273, 10.205, 2.465], [1.665, 9.836, 6.698], [1.231, 3.259, 8.188], [2.135, 9.819, 10.36], [8.596, 7.348, 9.057]], "O": [[10.129, 7.667, 7.789], [1.818, 10.213, 4.892], [8.819, 10.774, 4.073], [1.487, 6.504, 3.761], [6.614, 1.997, 0.257], [1.105, 9.074, 2.637], [9.938, 3.725, 4.365], [5.364, 3.266, 8.126], [5.874, 4.83, 10.621], [6.681, 4.127, 5.867], [6.71, 0.363, 2.506], [8.663, 0.042, 9.606], [1.148, 6.811, 9.532], [1.545, 9.653, 8.643], [5.572, 2.723, 4.027], [4.237, 1.911, 2.019], [9.681, 5.986, 2.6], [7.724, 2.539, 9.054], [2.697, 4.457, 8.508], [0.063, 10.863, 6.821], [3.327, 0.15, 10.699], [3.781, 6.05, 10.552], [8.892, 9.773, 6.356], [0.449, 10.339, 10.908], [4.935, 6.129, 8.295], [1.277, 1.966, 0.143], [2.484, 8.359, 0.219], [3.838, 3.048, 10.608], [4.024, 10.067, 1.851], [6.006, 1.37, 6.597], [5.486, 0.624, 8.942], [7.698, 5.192, 3.598], [1.862, 0.541, 2.312], [0.412, 6.996, 1.18], [1.599, 7.981, 6.629], [10.524, 8.221, 4.674], [1.399, 4.64, 0.231], [9.447, 3.8, 0.4], [10.906, 3.28, 9.427], [9.359, 8.482, 10.316], [0.398, 2.797, 6.632], [6.787, 7.989, 9.471], [9.273, 8.433, 2.374], [7.946, 2.833, 2.57], [8.617, 1.581, 6.369], [3.375, 6.064, 1.802], [4.006, 8.982, 9.242], [0.492, 5.124, 7.315], [3.878, 0.244, 4.189], [8.77, 5.607, 9.552], [5.177, 7.733, 0.437], [9.745, 6.045, 5.708], [3.439, 10.778, 7.025], [9.25, 10.948, 1.127], [6.847, 8.84, 2.345], [4.168, 5.206, 4.76], [2.527, 1.837, 8.39], [5.622, 4.192, 2.115], [10.964, 2.999, 2.169], [5.566, 6.468, 3.129], [3.639, 2.335, 6.091], [3.548, 8.374, 3.857], [7.193, 6.33, 1.142], [8.887, 3.955, 7.357], [10.866, 1.034, 4.457], [2.148, 2.801, 3.774], [6.459, 10.429, 0.006], [7.726, 7.704, 4.568], [7.747, 7.291, 7.27]], "Ta": [[6.969, 0.667, 10.08], [7.135, 2.759, 7.125], [3.399, 6.577, 3.612]]}}, "structure_relaxed_by_dft": {"cubic_cell_side_angstrom": 11.12, "positions_angstrom": {"Ga": [[8.942, 3.794, 9.61], [0.678, 6.881, 7.745], [9.85, 10.225, 10.646], [0.06, 3.331, 0.252], [0.727, 1.768, 3.156], [5.524, 9.346, 1.148]], "Nb": [[10.122, 4.34, 6.156], [4.993, 7.523, 9.554], [3.728, 2.035, 4.238], [5.898, 4.654, 4.128], [9.708, 0.268, 5.712], [8.889, 7.927, 5.982], [2.682, 10.109, 3.105], [9.306, 4.063, 2.583], [5.266, 5.731, 0.973], [6.211, 2.071, 2.072], [3.027, 1.721, 0.441], [1.766, 6.392, 0.068], [7.827, 7.029, 2.729], [4.201, 1.157, 7.529], [0.022, 7.624, 3.041], [4.417, 4.481, 9.154], [8.242, 10.198, 2.449], [1.66, 9.767, 6.664], [1.202, 3.218, 8.158], [2.178, 9.752, 10.296], [8.615, 7.363, 9.052]], "O": [[10.123, 7.686, 7.751], [1.816, 10.194, 4.865], [8.785, 10.708, 4.074], [1.453, 6.476, 3.759], [6.575, 1.966, 0.253], [1.077, 9.074, 2.63], [9.892, 3.71, 4.343], [5.313, 3.216, 8.087], [5.871, 4.828, 10.553], [6.659, 4.134, 5.849], [6.657, 0.332, 2.507], [8.713, 0.09, 9.555], [1.157, 6.776, 9.499], [1.512, 9.539, 8.601], [5.565, 2.7, 4.032], [4.221, 1.906, 2.007], [9.648, 5.986, 2.635], [7.655, 2.508, 9.024], [2.66, 4.449, 8.459], [0.064, 10.807, 6.799], [3.343, 0.166, 10.602], [3.77, 6.012, 10.501], [8.81, 9.771, 6.381], [0.527, 10.333, 10.885], [4.926, 6.087, 8.247], [1.254, 1.931, 0.118], [2.491, 8.311, 0.24], [3.815, 3.054, 10.58], [4.005, 10.041, 1.791], [5.958, 1.349, 6.516], [5.503, 0.57, 8.879], [7.654, 5.169, 3.564], [1.876, 0.562, 2.28], [0.423, 6.958, 1.198], [1.663, 7.902, 6.567], [10.499, 8.199, 4.71], [1.376, 4.593, 0.213], [9.357, 3.791, 0.397], [10.834, 3.235, 9.389], [9.37, 8.493, 10.322], [0.347, 2.749, 6.618], [6.788, 7.976, 9.459], [9.252, 8.424, 2.36], [7.902, 2.808, 2.585], [8.578, 1.634, 6.325], [3.324, 6.002, 1.787], [4.002, 8.948, 9.192], [0.459, 5.083, 7.278], [3.892, 0.239, 4.158], [8.808, 5.637, 9.565], [5.147, 7.696, 0.428], [9.645, 6.008, 5.707], [3.414, 10.711, 7.014], [9.272, 10.97, 1.156], [6.831, 8.794, 2.326], [4.111, 5.138, 4.727], [2.502, 1.818, 8.367], [5.585, 4.165, 2.107], [10.906, 2.994, 2.152], [5.515, 6.44, 3.118], [3.596, 2.309, 6.072], [3.524, 8.345, 3.804], [7.162, 6.287, 1.146], [8.81, 3.973, 7.418], [10.825, 1.032, 4.443], [2.139, 2.826, 3.742], [6.533, 10.377, 0.009], [7.689, 7.677, 4.552], [7.724, 7.273, 7.281]], "Ta": [[6.995, 0.676, 10.008], [7.08, 2.741, 7.088], [3.35, 6.535, 3.6]]}}, "run_times": ["melt and quench on the learned potential PET-MAD-S 1.6 (with VASP's single points, to correct its pressure), 6 runs (99 to 100 atoms): 6,930 to 12,400 s each on 4 vCPUs (AMD EPYC).", "r²SCAN+rVV10 relaxation in VASP, 6 runs (99 to 100 atoms): 1,190 to 2,464 s each on 16 vCPUs (AMD EPYC).", "r²SCAN response to a field in VASP, 4 runs (99 to 100 atoms): 3,557 to 4,865 s each on 16 vCPUs (AMD EPYC).", "r²SCAN response to a field in VASP (again, by damped steps, as the Born charges had missed their sum rule), 3 runs (99 atoms): 5,579 to 6,567 s each on 16 vCPUs (AMD EPYC).", "r²SCAN+rVV10 force constants in VASP, 4 runs (99 to 100 atoms): 1,084 to 1,725 s each on 16 vCPUs (AMD EPYC, Intel Xeon).", "r²SCAN+rVV10 elastic constants in VASP, 5 runs (99 to 100 atoms): 2,176 to 3,135 s each on 16 vCPUs (AMD EPYC, Intel Xeon).", "HSE06 levels in VASP, 4 runs (99 to 100 atoms): 269 to 377 s each on 16 vCPUs (AMD EPYC, Intel Xeon).", "r²SCAN optical spectrum in VASP, 4 runs (99 to 100 atoms): 581 to 1,330 s each on 16 vCPUs (AMD EPYC, Intel Xeon).", "r²SCAN+rVV10 elastic constants in VASP, with no result: 2,170 s on 16 vCPUs (AMD EPYC)."]}